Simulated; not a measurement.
{"formula": "Ca5Ta4O15", "space_group": "P-3c1", "property": "effective masses", "method": {"name": "r²SCAN without spin–orbit coupling or phonons, as the bare bands' conductivity masses, averaged over each edge's carriers at 300 K", "program": "The DFT code and BoltzTraP2 26.3.1", "known_error": "We have no test on bands as narrow as its holes', whose masses depend strongly on the functional, and whose real carriers often hop as small polarons, while in our tests the electrons' masses of 12 semiconductors were 8% off HSE06's."}, "notes": ["A carrier's mass is the harmonic mean over directions.", "The distance to the next band is the least at one k-point, among the states within 0.1 eV of the edge.", "Spin–orbit coupling on its heavy atoms can change the masses markedly.", "The remaining notes are on the crystal's structure and ground state.", "In a wide-gap oxide of Ti, V, Nb, Ta, Mo or W, the gap in r²SCAN is typically 0 to 15% below the measured edge of absorption, by our tests.", "With spin–orbit coupling a gap in r²SCAN is usually too narrow, so it needn't be nearer the real one than the gap without."], "caution": "The crystal's structure or ground state is in some doubt; see the notes after the results.", "structure": {"cell": {"a": 5.484, "c": 23.238}, "sites": [["Ca", "2b", 0, 0, 0], ["Ca", "4d", "1/3", "2/3", 0.1169], ["Ca", "4d", "1/3", "2/3", 0.2685], ["Ta", "4c", 0, 0, 0.1569], ["Ta", "4d", "1/3", "2/3", 0.4475], ["O", "6e", 0.5, 0, 0], ["O", "12g", 0.0734, 0.338, 0.1928], ["O", "12g", 0.0976, 0.3223, 0.9044]], "relaxed_in": "r²SCAN", "starting_structure": "a calculated one from the Materials Project"}, "values": {"electron_mass_mₑ": 2.5, "electron_masses_by_direction_mₑ": {"in the ab plane": 1.9, "along c": 6.4}, "electron_density_of_states_mass_mₑ": 5.8, "effective_density_of_conduction_states_at_300_K_per_cm3": 3.5e+20, "conduction_bottom_at": "Γ", "distance_to_the_next_conduction_band_eV": 0.0, "hole_mass_mₑ": 4.9, "hole_masses_by_direction_mₑ": {"in the ab plane": 4.7, "along c": 5.5}, "hole_density_of_states_mass_mₑ": 6.4, "effective_density_of_valence_states_at_300_K_per_cm3": 4e+20, "valence_top_at": "Γ", "distance_to_the_next_valence_band_eV": 0.0}, "ground_state": {"method": "r²SCAN", "program": "dft", "energy_above_hull_meV_per_atom": 59, "magnetic_order": "none"}, "notes_on_the_results": {"notes": ["Two bands meet at the valence top, to within 5 meV.", "The remaining notes are on the crystal's structure and ground state.", "Another structure of this formula, one built by analogy with a form of Sr₅Ta₄O₁₅, in space group P-3c1 too but with its atoms arranged differently, lies 57 meV per atom below the crystal.", "The ground state's band edges weren't searched for again with spin–orbit coupling, so its gap with that may be too wide."]}, "run_times": {"this_property": ["r²SCAN single point with band energies, 5 runs (48 atoms, 25 k-points): from 18 s (bands at 19 k-points) to 2.9 min (bands at 320 k-points) on 16 vCPUs (AMD EPYC), summing to 8.5 min.", "BoltzTraP2, band interpolation and Boltzmann transport (48 atoms, 14 bands, 360 irreducible k-points): 4 s on 4 vCPUs (Intel Xeon).", "Together these used 2.3 vCPU-hours."]}}